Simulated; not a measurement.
{"formula": "Cu4In", "space_group": "I4/m", "property": "optical response and colour of a metal", "method": {"name": "r²SCAN", "program": "dft", "known_error": "In our tests on 21 metals, its reflectance near 633 nm missed the measured one by 4 percentage points in the median, but by 19 to 28 in copper, TiN and AuAl₂, and in an earlier test by 38 in VN."}, "notes": ["The spectrum is that of independent particles, without local fields or spin–orbit coupling. The free electrons' damping isn't calculated, but taken as 0.1 eV. The transitions between bands are smeared by 0.1 eV, and their lifetimes, which would smooth peaks and dips, are left out.", "A reflectance is a flat surface's at normal incidence, and the colour is that of its mirror reflection in daylight. They and ε are means over polarisations. The film is free-standing and has that mean ε, and the sunlight is AM1.5G. The sphere is far smaller than the wavelength, and a value for a range is a mean over photon energy. The dip is the lowest clear local minimum from 390 to 750 nm, and its place is only rough.", "r²SCAN puts the filled d bands of Cu too high, so any transitions from them begin too low, in a true metal by some tenths of an eV.", "The lowest plasmon is taken as the first energy at which ε₁ rises through zero with an ε₂ under 2, or under 5 if that zero is sharp. The strongest peak of energy loss can lie far higher. Over 8 eV ε₁ often grazes zero, so the plasmon can be many eV wide, and another zero could have counted. Its energy hasn't been tested against measurement."], "values": {"unscreened_plasma_energy_of_free_electrons_eV": 9.16, "polarisation_of_plasmon_and_onset": "none, as they are those of the mean ε", "lowest_plasmon_eV": 12.05, "interband_onset_eV": null, "reflectance_percent": {"450 nm": 52, "550 nm": 43, "633 nm": 91, "650 nm": 93}, "permittivity_at_633_nm": {"ε1": -11, "ε2": 1.9}, "dip_in_reflectance": {"wavelength_nm": 540, "reflectance_percent": 42}, "interband_ε2": {"0.5 eV": 16, "0.75 eV": 4.9, "1 eV": 2.2, "1.25 eV": 1.2, "1.5 eV": 0.82, "2 eV": 0.97, "3 eV": 11, "5 eV": 6.1}, "plasmonic_quality_−ε1/ε2_at_633_nm": 5.9, "colour_CIELAB": {"L*": 80, "a*": 26, "b*": 5, "C*": 27}, "sunlight_absorbed_by_an_opaque_piece_percent": 19, "daylight_through_a_10_nm_film_percent": 53, "width_of_hyperbolic_range_eV": 0.0, "absorption_of_a_small_sphere_in_water_um2_per_um3": {"400 to 700 nm": 25, "700 to 1350 nm": 0.61}, "mean_interband_ε2_from_800_to_2500_nm": 3.6}, "structure": {"cell": {"a": 5.99, "c": 3.723}, "sites": [["Cu", "8h", 0.1892, 0.4051, 0], ["In", "2a", 0, 0, 0]], "relaxed_in": "r²SCAN", "starting_structure": "a calculated one from the Alexandria database"}, "ground_state": {"method": "r²SCAN", "program": "dft", "energy_above_hull_meV_per_atom": 40, "magnetic_order": "none"}, "notes_on_the_results": {"notes": ["The free electrons' plasma energy is 9.16 eV (9.1 across c and 9.2 along c). With the transitions between bands, the lowest plasmon lies at 12.05 eV, where the mean ε₁ rises through zero and ε₂, with the free electrons' part, is 1.5.", "Up to 8 eV, the mean ε₂ of the transitions between bands has local peaks of 11 at 2.8 eV and 6.7 at 4.8 eV. It is already over 1 at 0.3 eV, the lowest energy that is looked at, so no onset is given. But it falls under 1 higher up. Counting only energies below 5 eV, it stays there longest from 1.37 eV, and that stretch ends at 2.00 eV. A clear window, in which it stays under 1 just above the plasmon, is looked for only where the plasmon lies under 5 eV.", "Between 0.5 and 5 eV, a small sphere of it in water absorbs with its most prominent peak at 2.15 eV, where its cross-section for each volume is 58 μm² per μm³ and ε is −4.5 + 3.6i for the polarisation that absorbs most. By 5 eV that cross-section has risen further, to 82. The sphere's plasmon needs ε₁ near −3.5 and a small ε₂.", "The remaining notes are on the crystal's structure and ground state.", "The crystal's relaxation began in space group C2/m with 5 atoms in the primitive cell, and ended within 0.03 Å of the higher symmetry of space group I4/m."]}, "run_times": {"this_property": ["r²SCAN single point with independent-particle optics (5 atoms, 864 k-points, 22 empty bands, k·p interpolation between the k-points): 70 min on 4 vCPUs (AMD EPYC)."]}}